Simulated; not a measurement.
{"formula": "Li2PaSe3", "space_group": "Immm", "property": "band gap", "method": {"name": "HSE06, without phonons or spin–orbit coupling", "program": "dft", "known_error": "We have no test on such magnets, and in our tests on four magnetic dioxides of actinides HSE06 missed the measured gap by 0.3 eV on average."}, "notes": ["Whether the gap is direct is judged in the zone of the magnetic cell, which is twice as large as the crystal's primitive cell and folds its bands.", "Spin–orbit coupling, which is left out, splits a partly filled f shell, and may change this gap markedly.", "The remaining notes are on the crystal's structure and ground state.", "Few compounds of Pa have been made, so a missing competing phase is likelier than usual.", "A partly filled 5f shell has several states in r²SCAN, and a calculation can end in one that is up to 0.1 eV per atom above the lowest, with another gap and another ranking of the magnetic orders.", "r²SCAN puts the filled 5f levels of protactinium too high and the empty ones too low, so the real gap may be much wider than r²SCAN's.", "r²SCAN+rVV10 can choose the wrong magnetic order, or give one to a crystal that really has none."], "caution": "The crystal's structure or ground state is in some doubt; see the notes after the results.", "structure": {"cell": {"a": 4.101, "b": 5.675, "c": 11.802}, "sites": [["Li", "4i", 0, 0, 0.3388], ["Pa", "2a", 0, 0, 0], ["Se", "2d", 0.5, 0, 0.5], ["Se", "4j", 0.5, 0, 0.1678]], "relaxed_in": "r²SCAN+rVV10", "starting_structure": "a calculated one, made by putting other elements into a structure from the Materials Project or the Crystallography Open Database and relaxing it with the learned potential PET-OMat"}, "values": {"band_gap_eV": 1.99, "gap_type": "indirect, but nearly direct", "least_direct_gap_eV": 2.01, "band_gap_with_spin_orbit_eV": null}, "ground_state": {"method": "r²SCAN+rVV10", "program": "dft", "energy_above_hull_meV_per_atom": 0, "band_gap_eV": 0.72, "band_gap_with_spin_orbit_eV": 0.59, "magnetic_order": "antiferromagnetic"}, "notes_on_the_results": {"notes": ["HSE06 with spin–orbit coupling isn't set up here for magnets. The change that the coupling makes in r²SCAN+rVV10 would leave a gap of 1.86 eV, but what it does to this partly filled shell there needn't hold in HSE06.", "The remaining notes are on the crystal's structure and ground state.", "The crystal's relaxation began in space group C2/m with 6 atoms in the primitive cell, and ended within 0.03 Å of the higher symmetry of space group Immm.", "The ground state's moments on protactinium are the spins alone, without the orbital moments that spin–orbit coupling brings. The real moments on protactinium, and their order, may be quite different, or they may vanish."]}, "run_times": {"this_property": ["HSE06 single point with band energies, 2 runs (12 atoms, 3×3×3 k-mesh, bands at 10 k-points, spin-polarised): 5.8 to 8.4 min each on 16 vCPUs (Intel Xeon).", "PBEsol+U single point, 2 runs (12 atoms, 8 k-points, spin-polarised): 19 to 31 s each on 4 vCPUs (Intel Xeon).", "PBEsol+U search for the lowest filling of the orbitals (12 atoms, 8 k-points, spin-polarised, light settings): 98 s on 4 vCPUs (Intel Xeon).", "Together these used 4.0 vCPU-hours."]}}